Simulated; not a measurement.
{"formula": "C6H12Cl2MnN4O2", "space_group": "P2_1/c", "property": "band gap", "method": {"name": "HSE06, without phonons or spin–orbit coupling", "program": "dft"}, "notes": ["Excitations within a partly filled d shell can absorb light far below this gap.", "Coordinates of k are in the reciprocal axes of the conventional cell.", "The remaining notes are on the crystal's structure and ground state.", "r²SCAN+rVV10 can choose the wrong magnetic order, or give one to a crystal that really has none."], "structure": {"cell": {"a": 7.851, "b": 9.125, "c": 7.985, "beta": 95.56}, "sites": [["Mn", "2a", 0, 0, 0], ["C", "4e", 0.3393, 0.0195, 0.2531], ["C", "4e", 0.3634, 0.1531, 0.0334], ["C", "4e", 0.4944, 0.5651, 0.2375], ["O", "4e", 0.085, 0.0319, 0.7485], ["N", "4e", 0.2514, 0.075, 0.1093], ["N", "4e", 0.4819, 0.6502, 0.3776], ["H", "4e", 0.0287, 0.1076, 0.6759], ["H", "4e", 0.0843, 0.5564, 0.179], ["H", "4e", 0.2772, 0.5501, 0.8378], ["H", "4e", 0.3376, 0.2102, 0.9155], ["H", "4e", 0.372, 0.6949, 0.4137], ["H", "4e", 0.3855, 0.5441, 0.1482], ["Cl", "4e", 0.1173, 0.7383, 0.0129]], "relaxed_in": "r²SCAN+rVV10", "starting_structure": "a measured one from the Crystallography Open Database"}, "values": {"band_gap_eV": 5.01, "gap_type": "indirect, but nearly direct", "valence_top_at": "zone-boundary point k = (0, 0.5, 0)", "conduction_bottom_at": "Γ", "least_direct_gap_eV": 5.02, "least_direct_gap_at": "Γ"}, "ground_state": {"method": "r²SCAN+rVV10", "program": "dft", "energy_above_hull_meV_per_atom": 153, "band_gap_eV": 3.1, "magnetic_order": "antiferromagnetic"}, "notes_on_the_results": {"on_the_method": {"known_error": "We have no test on such salts of divalent manganese, and in our tests on ten ionic halides without moments, to which it gave 4 to 6 eV, HSE06 was 1.1 to 2.6 eV narrower than the measured band gap."}}, "run_times": {"this_property": ["HSE06 single point with band energies (54 atoms, 8 k-points, bands at 4 k-points, spin-polarised): 2.6 min on 16 vCPUs (Intel Xeon)."]}}